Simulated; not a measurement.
{"formula": "MgCd4Te5", "space_group": "R3m", "property": "point defect", "of": {"defect": "N on Te's site", "site": ["Te", "3a", 0, 0, 0.3488]}, "method": {"name": "HSE06 supercell at one k-point, with the atoms held where r²SCAN+rVV10 left them after a search in PBEsol, and corrected for its size", "program": "VASP 6.6.1, with our DFT code for the band gap and the permittivities, and pydefect 0.10.1 for the correction", "known_error": "Only two deep acceptors' levels were checked, which were 0.06 and 0.13 eV deeper than measured."}, "notes": ["Charges from +1 to −1 were calculated, in a supercell of 70 atoms whose images lie 12.2 Å apart. There, at one mean-value k-point, away from Γ, VASP relaxed eleven defect structures with PBEsol, and then, with r²SCAN+rVV10, the best at each charge that the defect held. A relaxation stops, often at its first step in the second functional, once it is predicted to gain under 4 meV more in the first or 8 meV in the second, and that gain is counted. One that runs out of steps may have up to 50 meV left. The size correction (after Kumagai and Oba) uses a static permittivity of 9.6 to 9.8 by axis. Of three sites it is on the one that is lowest at a charge of −1, by 1.05 and 1.06 eV in PBEsol. Its other charges were started only there, and on another site its levels may differ. Of the five sites that Te has, only three were calculated.", "Only the nearest neighbours are listed, so longer bonds may be left out.", "A shallow level's depth isn't the hybrid's own, since the model takes its mass and permittivity from the study in r²SCAN.", "The remaining notes are on the crystal's structure and ground state.", "The gap in r²SCAN+rVV10 is typically 20 to 30% too narrow, by our tests.", "With spin–orbit coupling a gap in r²SCAN+rVV10 is usually too narrow, so it needn't be nearer the real one than the gap without."], "caution": "Some of these results are doubtful; see the notes after them.", "values": {"host_band_gap_eV": 1.78, "stable_charges": [0, -1], "transition_levels": [{"charges": "0/-1", "above_valence_band_eV": 0.09, "below_conduction_band_eV": 1.69, "kind": "shallow acceptor"}]}, "structure": {"cell": {"a": 4.601, "c": 56.287}, "sites": [["Mg", "3a", 0, 0, 0], ["Cd", "3a", 0, 0, 0.1998], ["Cd", "3a", 0, 0, 0.3991], ["Cd", "3a", 0, 0, 0.6001], ["Cd", "3a", 0, 0, 0.7995], ["Te", "3a", 0, 0, 0.1496], ["Te", "3a", 0, 0, 0.3488], ["Te", "3a", 0, 0, 0.5499], ["Te", "3a", 0, 0, 0.7493], ["Te", "3a", 0, 0, 0.9504]], "relaxed_in": "r²SCAN+rVV10", "starting_structure": "a calculated one from the Alexandria database"}, "ground_state": {"method": "r²SCAN+rVV10", "program": "our DFT code", "energy_above_hull_meV_per_atom": 1, "magnetic_order": "none"}, "notes_on_the_results": {"notes": ["VASP then ran HSE06 on two of the defect's structures and on the perfect cell, with the atoms held. Those are the states that were stable in r²SCAN or might become so, and the hybrid hasn't tested any other charge. The valence-band top is the perfect cell's highest level, moved by r²SCAN's step from its k-point to the true top, and the gap of 1.8 eV is HSE06's by our DFT code. These values leave out spin–orbit coupling, which narrows the ground state's gap by 0.26 eV.", "As the Fermi level rises through the gap, the defect's charge goes from 0 to −1. (0/−1) is shallow: no deeper state of its hole was found, and a hydrogen-like model with a calculated band mass of 0.62 free-electron masses binds it by roughly 0.089 eV. No positive state was found to be stable in the gap.", "Counting from the valence-band top, the study from r²SCAN+rVV10's energies, in the same gap, has (0/−1) shallow, about 0.089 eV from the valence-band top by a hydrogen-like model.", "At a charge of −1, it has 3 Mg at 2.04 Å and 1 Cd at 2.21 Å, where Te had 3 Mg at 2.80 Å and 1 Cd at 2.83 Å, and 3 Mg atoms have moved 0.7 Å towards the defect's site.", "In HSE06 some of the charge is in a band at a charge of 0, so that state is left out.", "These further numbers aren't settled. A state at a charge of 0 isn't counted, since some of the charge is in a band. If it is counted, then by HSE06's own states, at 0 and −1, (0/−1) lies 0.06 eV above the valence-band top. The energy of so spread a hole depends on the cell. At its one k-point, the perfect crystal's highest filled level lies 0.12 eV below the valence-band top, and the hole gains up to 0.05 eV by exchange with itself."]}, "run_times": {"this_property": ["Our DFT code, r²SCAN single point, 2 runs (10 atoms): 10 s (25 k-points) and 19 s (128 k-points) on 4 vCPUs (AMD EPYC).", "Our DFT code, r²SCAN single point with band energies, 3 runs (10 atoms): from 15 s (25 k-points, bands at 7 k-points) to 30 s (64 k-points, bands at 4 k-points) on 4 vCPUs, summing to 71 s.", "Our DFT code, HSE06 single point (10 atoms, 49 k-points): 62 s on 16 vCPUs (AMD EPYC).", "Our DFT code, r²SCAN DFPT Γ-point phonons, permittivity and Born charges with their ground state (10 atoms, 100 k-points, further k-points of its own for the field's response): 2.1 min on 16 vCPUs (AMD EPYC).", "pydefect, finite-size charge corrections, 14 runs: 1 to 4 s each on 4 vCPUs, summing to 38 s.", "Its runs, timed or not, include those on the perfect crystal, and the semilocal search for the defect's structures."]}}